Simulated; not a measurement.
{"formula": "Cu2AsF6", "space_group": "C2/c", "property": "magnetic ground state among collinear orders", "method": {"name": "r²SCAN+U+rVV10 (U = 3 eV on Cu)", "program": "dft", "known_error": "It can choose the wrong order, or give one to a crystal that really has none, and on three antiferromagnets of divalent Cu in our tests, r²SCAN with a U made the strongest coupling 1.3 to 1.9 times the measured one. Its competing phases and elements may have used any of our builds. Put on one zero, their energies agreed within 0.13 meV per atom in nine of ten, but about one magnetic run in fifty ended in another state."}, "notes": ["The moments are spins alone, and a site's is that within a sphere whose radius is about 0.4 of its atom's shortest bond.", "A label such as F2 counts that element's sites, in the structure's order."], "caution": "Some of these results are doubtful; see the notes after them.", "structure": {"cell": {"a": 10.035, "b": 12.276, "c": 4.245, "beta": 114.56}, "sites": [["Cu", "8f", 0.1172, 0.1025, 0.1138], ["As", "4e", 0, 0.3885, 0.25], ["F", "8f", 0.0847, 0.2892, 0.1054], ["F", "8f", 0.0993, 0.0909, 0.5974], ["F", "8f", 0.1726, 0.385, 0.6909]], "relaxed_in": "r²SCAN+U+rVV10 (U = 3 eV on Cu)", "starting_structure": "a calculated one from the Alexandria database"}, "values": {"magnetic_order": "ferromagnetic", "kind_of_order_is_decided_in_this_method": false, "net_moment_μB_per_formula_unit": 1.0, "magnetisation_T": 0.098, "site_moments_μB": {"Cu": 0.42, "F2": 0.07}, "spin_polarisation_at_fermi_level_percent": -100, "whole_band_gap_of_the_insulating_spin_eV": 4.05, "list_of_orders": [{"order": "parallel spins", "energy_meV_per_magnetic_atom": 0}, {"order": "spins opposed in none of the Cu–Cu pairs at 3.01 Å, all at 3.30 Å, none at 4.24 Å and none at 4.83 Å", "energy_meV_per_magnetic_atom": 0.0}, {"order": "spins opposed in none of the Cu–Cu pairs at 3.01 Å, none at 3.30 Å, none at 4.24 Å and all at 4.83 Å", "energy_meV_per_magnetic_atom": 0.1}, {"order": "spins opposed in none of the Cu–Cu pairs at 3.01 Å, all at 3.30 Å, none at 4.24 Å and all at 4.83 Å", "energy_meV_per_magnetic_atom": 0.4}, {"order": "spins opposed in all of the Cu–Cu pairs at 3.01 Å, half at 3.30 Å, all at 4.24 Å and all at 4.83 Å", "energy_meV_per_magnetic_atom": 64}]}, "ground_state": {"method": "r²SCAN+U+rVV10", "program": "dft", "energy_above_hull_meV_per_atom": 144}, "notes_on_the_results": {"notes": ["By their coarse meshes of k-points, the list's energies can be several meV off.", "The polarisation is averaged over about 0.1 eV, and is negative since it favours the minority spin.", "The lowest calculated mixture of competing phases rests on the fitted energy of Cu, with which that metal's compounds are usually off by 0.1 eV for each of its atoms, and seldom by over 0.3. Alloys and other metal-rich compounds of Cu are left out in r²SCAN+U+rVV10, and one of them might lower the mixture.", "The magnetic order is undecided, since the lowest states are too close to rank with confidence. One of them has opposed spins and no net moment, and the values are for another. The pairs that F bridges at over 140° are Cu–F–Cu at 4.24 Å (168°).", "This is the lowest state found from 14 collinear starts. The list's distances and energies, per Cu, are from rougher runs with fewer k-points, on the structure relaxed from parallel spins. With the two compared states relaxed and with the full k-points, the best other state lies within 0.1 meV per Cu of it. The list leaves out further states, from +0.5 up.", "The electrons with a U may settle in several states, and this is the lowest that a search found in this cell.", "It is a half-metal, with its gap in the majority spin.", "The crystal comes out as a metal with its U, which suits insulators: a U favours moments, and an order of charges or orbitals that would open a gap can be missed."]}}